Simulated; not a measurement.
{"formula": "CaP7", "space_group": "P2_1/c", "property": "surface energy and band edges", "of": {"face": "(1 0 -1)", "termination": "Ca, with 2 P at 0.48 Å beneath it as cut"}, "method": {"name": "r²SCAN on a slab, with HSE06 for the band edges that are marked so", "program": "dft", "known_error": "In our tests on ten faces, ionisation energies were on average 0.4 eV off in HSE06 and 0.8 in r²SCAN, and up to 1.1 and 1.7 too low (MgO), and seven faces' affinities 0.3 and 0.4 eV off on average, and up to 0.9 and 1.2; the surface energy is untested."}, "notes": ["The band edges given are the crystal's own.", "Broken P–P bonds may be left dangling, and a face that rebonds can have a far lower energy and other band edges.", "The surface stress is rough: in our test on one face of a metal, it went from 0.8 to 1.9 N/m with the mesh and the thickness.", "The cut breaks 12.1 Ca–P (3.00 to 3.20 Å) and 1.5 P–P (2.23 Å) bonds per nm², for the two new faces together.", "The slab is bare and stoichiometric. A learned potential (PET-OMat) chose its cut and starting positions, from which r²SCAN relaxed it, with its middle held. A reconstruction may have been missed.", "The remaining notes are on the crystal's structure and ground state.", "The gap in r²SCAN is typically 20 to 30% too narrow, by our tests."], "caution": "Some of these results are doubtful; see the notes after them.", "values": {"surface_energy_J_per_m2": 0.67, "ionisation_energy_eV": 4.39, "electron_affinity_eV": 3.2, "ionisation_energy_hse06_eV": 4.65, "electron_affinity_hse06_eV": 3.02, "work_function_eV": 4.17, "gap_at_face_eV": 0.0, "tensile_surface_stress_averaged_over_directions_N_per_m": 0.6, "outer_atoms_move_out_from_slab_middle_A": {"Ca": -0.51}}, "structure": {"cell": {"a": 10.416, "b": 5.698, "c": 13.187, "beta": 122.76}, "sites": [["Ca", "4e", 0.2411, 0.1054, 0.2769], ["P", "4e", 0.0002, 0.5395, 0.9173], ["P", "4e", 0.0437, 0.2014, 0.8636], ["P", "4e", 0.2153, 0.0514, 0.0404], ["P", "4e", 0.223, 0.702, 0.9715], ["P", "4e", 0.3613, 0.5886, 0.2754], ["P", "4e", 0.4193, 0.5608, 0.1388], ["P", "4e", 0.4252, 0.2146, 0.0666]], "relaxed_in": "r²SCAN", "starting_structure": "a guess, made by putting other elements into another crystal's structure, and relaxing or resizing it with learned potentials", "slab": {"atoms": 96, "thickness_A": 30.0, "surface_cell": {"a": 5.7, "b": 11.56, "gamma": 90.0}}}, "ground_state": {"method": "r²SCAN", "program": "dft", "energy_above_hull_meV_per_atom": 0, "magnetic_order": "none"}, "notes_on_the_results": {"notes": ["The face has states of its own at the Fermi level. Moments or a larger reconstruction could open a gap and lower the energy.", "HSE06 was run on a mesh that is coarse for a slab with no gap, so its band edges are less sure."]}, "run_times": {"this_property": ["The learned potential PET-OMat, first guess at the structure, which DFT may not use (32 atoms): 14 s on 4 vCPUs (AMD EPYC).", "The learned potential PET-OMat, screening and relaxations of candidate slabs, 3 runs (at most 128 atoms): from 97 s (1 face) to 11 min (13 faces) on 16 vCPUs, summing to 15 min.", "r²SCAN relaxation in a fixed cell, 7 runs (cell with vacuum): from 21 s (64 atoms, 3 k-points, 5 steps) to 2.7 min (96 atoms, 28 k-points, 6 steps) on 16 vCPUs (AMD EPYC), summing to 6.3 min.", "r²SCAN single point, 11 runs: from 8 s (64 atoms, 3 k-points, cell with vacuum) to 2.8 min (96 atoms, 50 k-points, cell with vacuum) on 16 vCPUs (AMD EPYC), summing to 8.0 min.", "r²SCAN single point (32 atoms, 6 k-points, cell with vacuum): 27 s on 4 vCPUs (AMD EPYC).", "r²SCAN single point with band energies, 3 runs: from 11 s (32 atoms, 30 k-points, bands at 1 k-point) to 2.1 min (96 atoms, 8 k-points, bands at 18 k-points, cell with vacuum) on 16 vCPUs (AMD EPYC), summing to 3.6 min.", "r²SCAN single point with band energies (32 atoms, 12 k-points, bands at 1 k-point): 14 s on 4 vCPUs (AMD EPYC).", "HSE06 single point with band energies (32 atoms, 18 k-points, bands at 4 k-points): 29 s on 32 vCPUs (AMD EPYC).", "HSE06 single point, 3 runs (cell with vacuum): from 52 s (32 atoms, 6 k-points) to 3.9 min (64 atoms, 8 k-points) on 16 vCPUs (AMD EPYC), summing to 5.9 min.", "Together these used 11 vCPU-hours.", "These runs were for 3 cuts of its faces together."]}}